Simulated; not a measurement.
{"step": "TiI4* + H* → TiI3* + HI*", "face": "TiSi(210)", "about": "Part of a network of reactions for the thermal atomic layer deposition of TiSi on itself. The slab was cut from the crystal at rev-vdW-DF2's lattice (a = 6.520, b = 3.632, c = 4.994 Å), and is 8.2 Å thick, with its lowest 56% of atoms held and Si outermost. In rev-vdW-DF2 it had the lowest surface energy of 38 endings of 9 low-index faces that aren't polar, each in its smallest cell, at chemical potentials midway between those of the film's equilibria with its two neighbouring solids. In rev-vdW-DF2's tests of this slab with Cl, CO and an adatom, a finer k-mesh than the energies' moved an energy of adsorption by up to 0.005 eV (0.3%), a wider cell (where the site was the same) by 0.006 eV (0.4%), and more held layers by 0.03 eV (1.6%), where the percentages are of those energies' mean size.", "method": "Plane-wave PAW DFT in our DFT code. rev-vdW-DF2 made the structures and vibrations, from starts that learned potentials proposed, and r²SCAN+rVV10, optB88-vdW and RPBE are single points on those structures. optB88-vdW is close kin to rev-vdW-DF2, so their agreement shows little, and RPBE has no dispersion, so it binds large fragments too weakly. A star marks what is adsorbed. Each fragment is alone in its cell on a clean face, where a film that grows is crowded and rough. Energies are electronic, with no zero-point energy unless they say so. The slab is Ti32Si32, with its lowest 36 atoms held, in a cell of 0.97 nm² by 25 Å, with a dipole correction. Its k-mesh is 2×2 shifted for structures and 3×3 shifted for energies, which are extrapolated from a Gaussian smearing of 0.2 eV. Each energy had a search for lower electronic states. rev-vdW-DF2's also tested for a magnet, and the other methods have spin only where it found one. Wavenumbers are with the slab held still, so by the reduced mass the stretch of a bond to one of its atoms is too low, by up to about half where that atom is much the lighter. Reactants and products are each at their lowest found, and apart, from runs that aren't among those timed here. For a metal complex that any cycle doses, a whole silane, H2, O2, O3 and N2O, that is only among the forms in which it lands from the gas. Atoms count as bonded within 1.22 times the sum of their covalent radii plus 0.1 Å, and hollows of different stacking aren't told apart.", "search": "The learned potential PET-MAD began 36 scans and 80 guesses with the bonds half made, and refined the lowest. DFT tried 1 of the lowest paths, and a lower one may exist. Moves between sites and conformers are taken to be faster than the step. One calculator jumped between all these structures, which is the likely cause of any warning on its trajectory's energy.", "known_errors": ["Against 15 barriers of small molecules on Ru, Rh, Ir and NiAl, derived from measurements (three are those of functionals that match molecular beams, one of them RPBE), the mean absolute error was 0.41 eV (46% of the mean size) in rev-vdW-DF2, 0.50 (55%) in r²SCAN+rVV10, 0.35 (39%) in optB88-vdW and 0.16 (18%) in RPBE. On average rev-vdW-DF2 put the 7 from the gas 0.56 eV (77%) too low, the 5 splittings on the surface 0.29 eV (31%) too low and the 3 recombinations 0.28 eV (22%) too high. In rev-vdW-DF2, 29 differences between them of over 0.2 eV (0.87 on average) were 58% off, and 86% had the right sign. So rev-vdW-DF2 missed our pass mark (0.2 eV and 25%, with differences under 50% off and 85% right in sign). RPBE met it. Trends between faces are barely tested. No measured case had a halogen, a precursor or a large ligand, or was on Mo or a silicide.", "In all 26 whole reactions that were checked against tabulated enthalpies (of metal halides, carbonyls and RuO₄), all four methods put the way from the gaseous precursor to the film too far uphill, by a mean 1.6 to 1.9 eV a molecule (47% to 57% of the mean size). Their spread doesn't show this error, and how it's shared among the steps is unknown.", "A random 162 steps were searched again on PET-MAD alone, about three times as hard and from another seed. In rev-vdW-DF2 its top was over 0.1 eV lower (about 14% of a typical barrier) in 24, and that much higher in 11. Only 10 of the lower ones were converged saddles that lead to the products, and those were at most 0.5 eV lower.", "As a test of the program alone, VASP made r²SCAN+rVV10 single points on the same structures for 1099 steps of smaller fragments without spin. Its barriers differed from our DFT code's by a mean 0.004 eV (0.6% of their mean size), and by at most 0.03."], "outcome": "On the lowest proposed path DFT found no saddle, and its products relaxed straight back to the reactants. The path may rise further, so the barrier is a lower bound for it. The top is no stationary point: DFT relaxed it with its reacting coordinates held where PET-MAD's path was highest, and with springs on any other bond within the adsorbate that was about to part.", "reaction_energy_eV": {"rev-vdW-DF2": 1.0, "r²SCAN+rVV10": 0.94, "optB88-vdW": 0.95, "RPBE": 0.6, "range": "0.40 eV, 46% of their mean size (0.06 eV without RPBE)", "signs": "agree"}, "in_rev-vdW-DF2": {"apart": {"TiI4*": "Ti to 2 Si and 3 Ti; I to 1 Ti (×3); I to 1 Si and 2 Ti", "H*": "H to 1 Si and 2 Ti", "TiI3*": "Ti to 2 Si and 3 Ti; I to 1 Ti (×2); I to 2 Ti", "HI*": "I to 1 Ti"}, "along_the_path": {"before": {"eV_against_the_top_on_the_structures_mesh": -1.87, "parting_Ti1–I2_Å": 2.78, "forming_I2–H6_Å": 2.87, "bonded": "Ti to 2 Si and 1 Ti; I to 1 Ti (×3); I to 1 Si and 2 Ti; H to 1 Si and 2 Ti"}, "top": {"eV_against_the_top_on_the_structures_mesh": 0.0, "parting_Ti1–I2_Å": 4.69, "forming_I2–H6_Å": 1.64, "bonded": "Ti to 1 Si and 1 Ti; I to 1 Ti (×4)"}}, "at_the_top": {"bonds_to_the_slab_Å": {"Ti1–Si(s)": [2.35], "Ti1–Ti(s)": [3.25], "I2–Ti(s)": [3.04], "I3–Ti(s)": [2.93], "I4–Ti(s)": [3.17], "I5–Ti(s)": [2.96]}, "own_bonds_Å": {"Ti1–I3": 2.69, "Ti1–I4": 2.63, "Ti1–I5": 2.63, "I2–H6": 1.64}, "bader_charge_e": -0.43, "bader_charges_e": {"Ti1": 1.3, "I2": -0.1, "I3": -0.54, "I4": -0.5, "I5": -0.49, "H6": -0.1}, "work_function_eV": {"clean": 4.59, "with_it": 4.36}, "d_band_centre_of_the_bonded_atoms_when_clean_eV": 1.02, "largest_move_of_a_slab_atom_Å": 0.28, "wavenumbers_cm-1": "528i 250i 13 23 25 37 42 51 64 66 75 77 104 124 243 256 271 1789", "structure_Å": "Ti1 0.00 0.00 2.04; I2 0.85 4.56 2.74; I3 2.61 -0.14 2.68; I4 -1.78 1.90 2.42; I5 -1.60 -2.02 2.57; H6 1.90 4.99 1.56; Ti(s) -1.91 -1.26 -0.27; Si(s) 0.37 -0.16 -0.28; Ti(s) 0.74 4.40 -0.29; Ti(s) 2.99 -0.05 -0.23; Ti(s) -1.28 1.92 -0.70"}}, "run_times": ["a search for a fragment's poses with the learned potential PET-MAD (69 atoms): 867 s on 16 vCPUs (Intel Xeon).", "a search for a step's saddles with the learned potential PET-MAD (70 atoms): 1,851 s on 16 vCPUs (Intel Xeon).", "rev-vdW-DF2 search for a saddle and its ends in our DFT code, with the learned potential PET-MAD choosing the steps (70 atoms): 817 s on 16 vCPUs (Intel Xeon).", "rev-vdW-DF2 relaxation of a slab in our DFT code (64 atoms): 52 s on 16 vCPUs (Intel Xeon).", "rev-vdW-DF2 single point on a slab in our DFT code, with a search for lower electronic states, 3 runs (64 to 70 atoms): 60 to 499 s each on 16 vCPUs (AMD EPYC, Intel Xeon).", "r²SCAN+rVV10 single point on a slab in our DFT code, with a search for lower electronic states, 2 runs (64 to 70 atoms): 94 to 346 s each on 16 vCPUs (AMD EPYC, Intel Xeon).", "optB88-vdW single point on a slab in our DFT code, with a search for lower electronic states, 2 runs (64 to 70 atoms): 54 to 72 s each on 16 vCPUs (AMD EPYC, Intel Xeon).", "RPBE single point on a slab in our DFT code, with a search for lower electronic states, 2 runs (64 to 70 atoms): 32 to 42 s each on 16 vCPUs (Intel Xeon).", "rev-vdW-DF2 force constants of an adsorbate by finite differences in our DFT code (70 atoms): 286 s on 16 vCPUs (AMD EPYC)."]}